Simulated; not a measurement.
{"formula": "RbTlH2Cl4", "space_group": "I422", "property": "spin–orbit splittings at the band edges", "method": {"name": "r²SCAN with spin–orbit coupling", "program": "dft", "known_error": "In our tests on 11 semiconductors with no atom heavier than tellurium, r²SCAN's split-off energies were typically 5% under the measured ones (in Carrier and Wei, arXiv:cond-mat/0403409), while its gaps are usually too narrow, and its spin splittings have had only one test against measurement (Sakano et al., arXiv:1205.3005)."}, "notes": ["The bands, and so the gap, were made self-consistent with spin–orbit coupling, with no atom moved.", "The ground state's gap with the coupling is from another run, whose band edges were sought in another way.", "Coordinates of k are in the reciprocal axes of the conventional cell.", "The remaining notes are on the crystal's structure and ground state.", "Without spin–orbit coupling, the gap in r²SCAN+rVV10 of a halide of Tl or Pb is typically about 10% too narrow.", "With spin–orbit coupling a gap in r²SCAN+rVV10 is usually too narrow, so it needn't be nearer the real one than the gap without."], "structure": {"cell": {"a": 7.017, "c": 7.941}, "sites": [["Rb", "2a", 0, 0, 0], ["Tl", "2b", 0, 0, 0.5], ["H", "4d", 0, 0.5, 0.25], ["Cl", "8j", 0.1567, 0.6567, 0.25]], "relaxed_in": "r²SCAN+rVV10", "starting_structure": "a guess, made by putting other elements into another crystal's structure, and relaxing or resizing it with learned potentials"}, "values": {"r²SCAN_gap_without_the_coupling_eV": 4.6, "r²SCAN_gap_with_the_coupling_eV": 3.97, "valence_top_at": "zone-boundary point k = (0, 0, 1)", "conduction_bottom_at": "near k = (0, 0, 0.75)", "valence_spin_splitting_meV": 0, "valence_spin_splitting_coefficient_α_eV_Å": 0.05, "conduction_spin_splitting_meV": 470, "conduction_spin_splitting_coefficient_α_eV_Å": 1.3}, "ground_state": {"method": "r²SCAN+rVV10", "program": "dft", "energy_above_hull_meV_per_atom": 1, "magnetic_order": "none"}, "notes_on_the_results": {"notes": ["Without the coupling, the conduction edge at the zone-boundary point k = (0.5, 0.5, 0) has three levels within 2.00 eV. With it, the second pair of levels there lies 1.30 eV higher than the first, and the third 2.44 eV higher. The closest fit to one threefold level has a split-off energy of 1.17 eV. That doesn't count as a value, since levels so far apart may be unrelated, and fit by chance.", "Without the coupling, the valence edge isn't a threefold level that lies clear of the other bands, so it gets no split-off energy.", "Spins at the valence edge: the band's two branches lie within 1 meV of each other. Near the zone-boundary point k = (0, 0, 1) they part by 2αk, with a linear coefficient α of 0.05 eV Å across [0 0 1] and next to nothing along it. The spins point towards the point or away from it, in a radial pattern, one way where k lies along [0 0 1] and the other way where it lies across that. Their component along any one axis makes up at most 48% of their squared length, with each direction of k weighted by its splitting squared. Rashba's pattern makes up 0% of the spins' squared length, with the same weights.", "Spins at the conduction edge: the band's two branches lie 473 meV apart. The edge lies 0.198 Å⁻¹ from the zone-boundary point k = (0, 0, 1), where time reversal makes them meet, and 153 meV lower than the band there. Near that point they part by 2αk, with a linear coefficient α of 1.34 eV Å along [0 0 1] and 0.61 across it. The spins point towards the point or away from it, in a radial pattern. Their component along any one axis makes up at most 48% of their squared length, with each direction of k weighted by its splitting squared. Rashba's pattern makes up 0% of the spins' squared length, with the same weights."]}, "run_times": {"this_property": ["r²SCAN single point, 2 runs (8 atoms): 6 s (75 k-points) and 7 s (192 k-points) on 4 vCPUs (AMD EPYC).", "r²SCAN single point with band energies, 3 runs (8 atoms, 75 k-points): from 5 s (bands at 15 k-points) to 12 s (bands at 59 k-points) on 4 vCPUs (AMD EPYC), summing to 24 s.", "r²SCAN+SOC single point with band energies (8 atoms, 75 k-points, with a search for the band edges over many further k-points): 16 s on 16 vCPUs (AMD EPYC).", "Together these used 6.7 vCPU-minutes."]}}